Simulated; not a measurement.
{"formula": "TiTa2Ir", "space_group": "Ama2", "property": "relaxed structure and formation energy", "method": {"name": "r²SCAN", "program": "our DFT code", "known_error": "On alloys and other crystals with few anions or none in our tests, it missed measured formation enthalpies by 0.05 eV per atom and volumes by 1.5% on average. Its competing phases and elements may have used one too. Put on one zero, their energies agreed within 0.13 meV per atom in nine of ten, but about one magnetic run in fifty ended in another state."}, "notes": ["A learned potential took the relaxation's first steps, and DFT finished it. No distortion of lower symmetry was looked for, except any that an order of spins or orbitals brings, so the crystal may be unstable against one.", "The values with spin–orbit coupling rest on a further run, with no atom moved. All the others leave it out. In our tests on six compounds, our DFT code and VASP differed by 0.01 eV per atom on average in the coupling's effect on the formation energy.", "The hull is built from a list of measured and predicted phases of these elements, in the same method. Most of those were relaxed by a learned potential and then loosely by DFT, which in a few left the potential's cell as it was.", "In our tests the cohesive energies of 22 transition metals missed by 0.4 eV per atom on average, and a compound carries its elements' errors in proportion.", "The states at the Fermi level are averaged over about 0.1 eV.", "A label such as Ta1 counts that element's sites, in the structure's order.", "The formation energy is relative to ω-Ti (lower in r²SCAN than its usual form), bcc Ta and fcc Ir.", "Our list of phases has no other structure of this formula, so none was compared."], "values": {"formation_energy_eV_per_atom": -0.584, "energy_above_hull_meV_per_atom": 0, "cohesive_energy_eV_per_atom": 7.51, "band_gap_eV": 0.0, "states_at_fermi_level_per_eV_per_atom": 0.63, "unenhanced_sommerfeld_coefficient_mJ_per_K2_per_mol_of_atoms": 1.49, "density_g_per_cm3": 15.18, "volume_Å3_per_atom": 16.46, "magnetic_order": "none", "formation_energy_with_spin_orbit_eV_per_atom": -0.603, "band_gap_with_spin_orbit_eV": 0.0, "states_at_fermi_level_with_spin_orbit_per_eV_per_atom": 0.62, "dimensions_of_bonding": 3, "is_polar": true, "nearest_neighbours_Å": {"Ti–Ta": 2.53, "Ta–Ta": 2.56, "Ta–Ir": 2.83}, "neighbours": {"Ti": "8 Ta (2 at 2.53 to 2.54 and 6 at 3.08 to 3.13 Å), 4 Ir (2 at 2.84 and 2 at 2.86 Å) and 2 Ti at 3.12 Å", "Ta1": "6 Ta (2 at 2.56, 2 at 3.09 and 2 at 3.14 Å), 4 Ir (2 at 2.83 and 2 at 2.85 Å) and 4 Ti (2 at 3.08 and 2 at 3.13 Å)", "Ta2": "4 Ti (1 at 2.53, 1 at 2.54 and 2 at 3.13 Å), 4 Ir (2 at 2.83 and 2 at 2.85 Å) and 6 Ta (2 at 3.09 and 4 at 3.14 Å)", "Ir": "8 Ta (4 at 2.83 and 4 at 2.85 Å) and 4 Ti (2 at 2.84 and 2 at 2.86 Å) [icosahedron]"}, "lowest_mixture_of_other_formulas": [{"formula": "TiTa5Ir2", "space_group": "P-4m2", "share_of_atoms": 0.5, "formation_energy_eV_per_atom": -0.568, "structure_is_from": "OQMD"}, {"formula": "Ti3Ta3Ir2", "space_group": "R32", "share_of_atoms": 0.5, "formation_energy_eV_per_atom": -0.595, "structure_is_from": "OQMD"}], "energy_above_that_mixture_meV_per_atom": -3}, "structure": {"cell": {"a": 5.122, "b": 7.175, "c": 7.166}, "sites": [["Ti", "4b", 0.25, 0.1236, 0], ["Ta", "4a", 0, 0, 0.3701], ["Ta", "4b", 0.25, 0.3735, 0.2499], ["Ir", "4b", 0.25, 0.248, 0.624]], "relaxed_in": "r²SCAN", "before_relaxation": {"source": "a calculated one from the Open Quantum Materials Database", "space_group": "Ama2", "cell": {"a": 5.151, "b": 7.201, "c": 7.188}, "sites": [["Ti", "4b", 0.25, 0.1236, 0], ["Ta", "4a", 0, 0, 0.3701], ["Ta", "4b", 0.25, 0.3734, 0.25], ["Ir", "4b", 0.25, 0.2486, 0.624]]}}, "notes_on_the_results": {"notes": ["The relaxed crystal is itself among the listed phases, one from OQMD.", "No lower state came from starting with parallel or opposed spins."]}, "run_times": {"relaxation_and_ground_state": ["The learned potential PET-MAD, first guess at the structure, which DFT may not use (8 atoms): 11 s on 4 vCPUs (Intel Xeon).", "Our DFT code, r²SCAN single point, 8 runs (8 atoms): from 16 s (250 k-points, light settings) to 41 s (250 k-points, spin-polarised, light settings) on 4 vCPUs (AMD EPYC), summing to 3.7 min.", "Our DFT code, r²SCAN single point, 4 runs (16 atoms, 128 k-points, spin-polarised, light settings): 13 to 33 s each on 16 vCPUs (AMD EPYC), summing to 94 s.", "Our DFT code, r²SCAN relaxation, 2 runs (8 atoms, 5 steps): 14 s (288 k-points) and 24 s (700 k-points) on 16 vCPUs (AMD EPYC).", "Our DFT code, r²SCAN single point with band energies (8 atoms, 320 k-points, bands at 272 k-points): 17 s on 16 vCPUs (AMD EPYC).", "Our DFT code, r²SCAN single point with density of states (8 atoms, 128 k-points, 1,024-point k-mesh for the density of states): 29 s on 4 vCPUs (AMD EPYC).", "Our DFT code, r²SCAN+SOC single point with density of states (8 atoms, 128 k-points, 1,024-point k-mesh for the density of states): 18 s on 16 vCPUs (AMD EPYC).", "Together these used 62 vCPU-minutes."]}}